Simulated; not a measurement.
{"formula": "CsLiNpBr5", "space_group": "C2/c", "property": "magnetic ground state among collinear orders", "method": {"name": "r²SCAN+U (U = 1 eV on Np)", "program": "dft", "known_error": "Our tests don't give its error for the magnetic order of a compound of Np or Pu, and it can choose the wrong order, or give one to a crystal that really has none."}, "notes": ["The moments are spins alone, and a site's is that within a sphere whose radius is about 0.4 of its atom's shortest bond.", "The values with spin–orbit coupling rest on a further run, with no atom moved and the spins started along c. All the others leave it out. A small change in an actinide's spin doesn't show that the coupling matters little.", "The moments on neptunium are the spins alone, without the orbital moment, which opposes the spin and is usually as large or larger. The real moments on neptunium, and their order, may be quite different, or they may vanish.", "With spin–orbit coupling a gap in r²SCAN+U is usually too narrow, so it needn't be nearer the real one than the gap without."], "caution": "Some of these results are doubtful; see the notes after them.", "structure": {"cell": {"a": 9.605, "b": 13.124, "c": 10.764, "beta": 111.92}, "sites": [["Cs", "4e", 0, 0.3524, 0.25], ["Li", "4e", 0, 0.6928, 0.25], ["Np", "4a", 0, 0, 0], ["Br", "4e", 0, 0.0823, 0.25], ["Br", "8f", 0.1041, 0.2019, 0.6055], ["Br", "8f", 0.1953, 0.4241, 0.9262]], "relaxed_in": "r²SCAN+U (U = 1 eV on Np)", "starting_structure": "a calculated one from the Alexandria database"}, "values": {"magnetic_order": "antiferromagnetic", "kind_of_order_is_decided_in_this_method": true, "net_moment_μB_per_formula_unit": 0.0, "site_moments_μB": {"Np": [3.78, -3.78]}, "with_spin_orbit": {"sizes_of_spin_moments_μB": {"Np": 3.65}}, "without_it_on_the_same_k_points": {"sizes_of_spin_moments_μB": {"Np": 3.78}}, "list_of_orders": [{"order": "the ground state's order (spins opposed in all of the Np–Np pairs at 5.38 Å and none at 8.13 Å)", "energy_meV_per_magnetic_atom": -0.6}, {"order": "spins opposed in all of the Np–Np pairs at 5.38 Å and all at 8.13 Å", "energy_meV_per_magnetic_atom": -0.6}, {"order": "spins opposed in half of the Np–Np pairs at 5.38 Å and none at 8.13 Å", "energy_meV_per_magnetic_atom": -0.3}, {"order": "spins opposed in half of the Np–Np pairs at 5.38 Å and all at 8.13 Å", "energy_meV_per_magnetic_atom": -0.3}, {"order": "parallel spins", "energy_meV_per_magnetic_atom": 0}]}, "ground_state": {"method": "r²SCAN+U", "program": "dft", "energy_above_hull_meV_per_atom": 37}, "notes_on_the_results": {"notes": ["By their coarse meshes of k-points, the list's energies can be several meV off.", "The lowest orders that were compared lie within 1 meV per magnetic atom of each other, so in this method the crystal would order only below about 10 K, if at all, unless other pairs of spins couple more strongly.", "Spins are opposed in all of the Np–Np pairs at 5.38 Å. The spins form alternating (001) layers, 5.0 Å apart.", "This is the lowest state found from seven collinear starts. The list's distances and energies, per Np, are from rougher runs with fewer k-points, on the structure relaxed from parallel spins. With the full k-points, and relaxed only where that promised a gain, this state lies 0.7 meV per Np below parallel spins. Relaxing this order promised next to no gain, so its structure is the one to which the parallel start relaxed. The list leaves out further states, from +0.1 up.", "The electrons with a U may settle in several states, and this is the lowest that a search found in this cell."]}}